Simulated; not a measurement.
{"formula": "SrMgSn2", "space_group": "Pnma", "property": "band gap", "method": {"name": "HSE06, without phonons or spin–orbit coupling, but for the values that name the coupling", "program": "dft", "known_error": "In our tests HSE06 closed several narrow gaps, of up to 0.3 eV, and an optical one of 0.75 eV. A zero can also be false where the real crystal has a lower symmetry."}, "values": {"band_gap_eV": 0.0, "band_gap_with_spin_orbit_eV": 0.0}, "structure": {"cell": {"a": 8.343, "b": 4.679, "c": 12.256}, "sites": [["Sr", "4c", 0.1491, 0.25, 0.1331], ["Mg", "4c", 0.0133, 0.25, 0.6431], ["Sn", "4c", 0.156, 0.25, 0.8495], ["Sn", "4c", 0.1704, 0.25, 0.4339]], "relaxed_in": "r²SCAN", "starting_structure": "a calculated one from the Alexandria database"}, "ground_state": {"method": "r²SCAN", "program": "dft", "energy_above_hull_meV_per_atom": 69, "band_gap_eV": 0.0, "band_gap_with_spin_orbit_eV": 0.0, "magnetic_order": "none"}, "notes_on_the_results": {"notes": ["The valence and conduction bands overlap, by at least 0.44 eV.", "When HSE06 is made self-consistent with spin–orbit coupling, any gap is still under 0.05 eV."]}, "run_times": {"this_property": ["HSE06 single point with band energies (16 atoms, 54 k-points, bands at 8 k-points): 47 s on 32 vCPUs (Intel Xeon).", "HSE06+SOC single point with band energies (16 atoms, 54 k-points, bands at 2 k-points): 13 min on 8 vCPUs (Intel Xeon).", "Together these used 2.2 vCPU-hours."]}}